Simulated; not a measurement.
{"formula": "Li10Zn4O9", "space_group": "P4_2/nmc", "property": "spin–orbit splittings at the band edges", "method": {"name": "r²SCAN with spin–orbit coupling", "program": "dft", "known_error": "In our tests on 11 semiconductors with no atom heavier than tellurium, r²SCAN's split-off energies were typically 5% under the measured ones (in Carrier and Wei, arXiv:cond-mat/0403409), while its gaps are usually too narrow, and its spin splittings have had only one test against measurement (Sakano et al., arXiv:1205.3005)."}, "notes": ["The bands, and so the gap, were made self-consistent with spin–orbit coupling, with no atom moved.", "The crystal has an inversion, which with time reversal keeps every level twofold, so no band's spins are split.", "The remaining notes are on the crystal's structure and ground state.", "The gap in r²SCAN is typically 20 to 30% too narrow, by our tests."], "values": {"r²SCAN_gap_without_the_coupling_eV": 2.96, "r²SCAN_gap_with_the_coupling_eV": 2.96, "valence_top_at": "Γ", "conduction_bottom_at": "Γ", "valence_spin_splitting_meV": 0, "valence_spin_splitting_coefficient_α_eV_Å": 0, "conduction_spin_splitting_meV": 0, "conduction_spin_splitting_coefficient_α_eV_Å": 0}, "structure": {"origin_choice": 2, "cell": {"a": 9.666, "c": 4.624}, "sites": [["Li", "4d", 0.25, 0.25, 0.0794], ["Li", "16h", 0.0627, 0.1059, 0.5389], ["Zn", "8g", 0.25, 0.5883, 0.5184], ["O", "2a", 0.75, 0.25, 0.75], ["O", "8f", 0.5765, 0.4235, 0.25], ["O", "8g", 0.25, 0.0924, 0.3191]], "relaxed_in": "r²SCAN", "starting_structure": "a calculated one from the Materials Project"}, "ground_state": {"method": "r²SCAN", "program": "dft", "energy_above_hull_meV_per_atom": 0, "magnetic_order": "none"}, "notes_on_the_results": {"notes": ["Without the coupling, neither edge is a threefold level that lies clear of the other bands, so no split-off energy is given."]}, "run_times": {"this_property": ["r²SCAN+SOC single point with band energies (46 atoms, 24 k-points, with a search for the band edges over many further k-points): 23 s on 16 vCPUs (AMD EPYC)."]}}